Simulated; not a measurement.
{"step": "SiF2I2* → SiF2I* + I*", "face": "CsCl-type RuSi(110)", "about": "Part of a network of reactions for the thermal atomic layer deposition of RuSi on itself. The slab was cut from the crystal at rev-vdW-DF2's lattice (a = 2.931 Å), and is 6.3 Å thick, with its lowest 50% of atoms held and Ru and Si outermost. In rev-vdW-DF2 it had the lowest surface energy of 8 endings of 5 low-index faces that aren't polar, each in its smallest cell, at chemical potentials midway between those of the film's equilibria with its two neighbouring solids. In rev-vdW-DF2's tests of this slab with Cl, CO and an adatom, a finer k-mesh than the energies' moved an energy of adsorption by up to 0.03 eV (1.5%), a wider cell (where the site was the same) by 0.02 eV (1.1%), and more held layers by 0.04 eV (2.2%), where the percentages are of those energies' mean size. The film is taken to be this form of the crystal, though it may grow in another, or be amorphous.", "method": "Plane-wave PAW DFT in our DFT code. rev-vdW-DF2 made the structures and vibrations, from starts that learned potentials proposed, and r²SCAN+rVV10, optB88-vdW and RPBE are single points on those structures. optB88-vdW is close kin to rev-vdW-DF2, so their agreement shows little, and RPBE has no dispersion, so it binds large fragments too weakly. A star marks what is adsorbed. Each fragment is alone in its cell on a clean face, where a film that grows is crowded and rough. Energies are electronic, with no zero-point energy unless they say so. The slab is Ru32Si32, with its lowest 32 atoms held, in a cell of 0.97 nm² by 25 Å, with a dipole correction. Its k-mesh is 2×2 shifted for structures and 3×3 for energies, which are extrapolated from a Gaussian smearing of 0.2 eV. Each energy had a search for lower electronic states. rev-vdW-DF2's also tested for a magnet, and the other methods have spin only where it found one. Wavenumbers are with the slab held still, so by the reduced mass the stretch of a bond to one of its atoms is too low, by up to about half where that atom is much the lighter. Reactants and products are each at their lowest found, and apart, from runs that aren't among those timed here. For a metal complex that any cycle doses, a whole silane, H2, O2, O3 and N2O, that is only among the forms in which it lands from the gas. Free molecules and solids were relaxed in rev-vdW-DF2 too, in cells and meshes of their own, and each method has one cutoff for them and the slab. Atoms count as bonded within 1.22 times the sum of their covalent radii plus 0.1 Å, and hollows of different stacking aren't told apart.", "search": "The learned potential PET-MAD began 18 scans and 40 guesses with the bonds half made, and refined the lowest, which it also tried at 24 other places. Another learned potential climbed from 32 copies of the lowest tops. DFT tried 3 of the lowest paths, and a lower one may exist. Moves between sites and conformers are taken to be faster than the step. One calculator jumped between all these structures, which is the likely cause of any warning on its trajectory's energy.", "known_errors": ["Against 15 barriers of small molecules on Ru, Rh, Ir and NiAl, derived from measurements (three are those of functionals that match molecular beams, one of them RPBE), the mean absolute error was 0.41 eV (46% of the mean size) in rev-vdW-DF2, 0.50 (55%) in r²SCAN+rVV10, 0.35 (39%) in optB88-vdW and 0.16 (18%) in RPBE. On average rev-vdW-DF2 put the 7 from the gas 0.56 eV (77%) too low, the 5 splittings on the surface 0.29 eV (31%) too low and the 3 recombinations 0.28 eV (22%) too high. In rev-vdW-DF2, 29 differences between them of over 0.2 eV (0.87 on average) were 58% off, and 86% had the right sign. So rev-vdW-DF2 missed our pass mark (0.2 eV and 25%, with differences under 50% off and 85% right in sign). RPBE met it. Trends between faces are barely tested. No measured case had a halogen, a precursor or a large ligand, or was on Mo or a silicide.", "A random 162 steps were searched again on PET-MAD alone, about three times as hard and from another seed. In rev-vdW-DF2 its top was over 0.1 eV lower (about 14% of a typical barrier) in 24, and that much higher in 11. Only 10 of the lower ones were converged saddles that lead to the products, and those were at most 0.5 eV lower.", "As a test of the program alone, VASP made r²SCAN+rVV10 single points on the same structures for 1099 steps of smaller fragments without spin. Its barriers differed from our DFT code's by a mean 0.004 eV (0.6% of their mean size), and by at most 0.03."], "outcome": "The top is a saddle that was converged on DFT's forces, with a negative curvature along its mode. DFT relaxations from its two sides gave the structures before and after it. Those could stop at 0.05 eV/Å, so either may be a shelf and no true minimum.", "top_above_the_reactants_eV": {"rev-vdW-DF2": 0.19, "r²SCAN+rVV10": 0.45, "optB88-vdW": 0.17, "RPBE": 0.25, "range": "0.28 eV, 106% of their mean size (0.28 eV without RPBE)"}, "top_above_the_free_molecule_eV": {"rev-vdW-DF2": -0.69, "r²SCAN+rVV10": -0.5, "optB88-vdW": -0.7, "RPBE": 0.54, "range": "1.24 eV, 204% of their mean size (0.20 eV without RPBE)", "signs": "differ, but only by RPBE's"}, "reaction_energy_eV": {"rev-vdW-DF2": -1.89, "r²SCAN+rVV10": -1.94, "optB88-vdW": -1.84, "RPBE": -1.75, "range": "0.19 eV, 10% of their mean size (0.10 eV without RPBE)", "signs": "agree"}, "rates": {"about": "By transition-state theory, at kT/h over the highest in free energy of the top and the two sides, with no tunnelling, diffusion or count of equivalent paths. Where two fragments meet, a constant is per site, and is to be multiplied by both coverages. The adsorbate's atoms vibrate harmonically on a rigid slab, with imaginary modes and those under 50 cm⁻¹ raised to that, which understates the entropy of what is loosely bound.", "°C": [200, 300, 400], "forward": {"rev-vdW-DF2_zero_point_change_to_the_top_eV": -0.04, "rev-vdW-DF2_prefactor_over_the_top_at_300_°C_per_s": "1.5e+13", "log10_rate_constant_per_s": {"rev-vdW-DF2": [11.5, 11.9, 12.1], "r²SCAN+rVV10": [8.7, 9.5, 10.1], "optB88-vdW": [11.8, 12.1, 12.3], "RPBE": [10.8, 11.3, 11.6], "range": [3.1, 2.6, 2.2], "range_without_RPBE": [3.1, 2.6, 2.2]}}, "backward": {"rev-vdW-DF2_zero_point_change_to_the_top_eV": -0.03, "rev-vdW-DF2_prefactor_over_the_top_at_300_°C_per_s": "1.9e+13", "log10_rate_constant_per_s": {"rev-vdW-DF2": [-8.5, -4.7, -2.0], "r²SCAN+rVV10": [-11.9, -7.5, -4.3], "optB88-vdW": [-7.7, -4.0, -1.4], "RPBE": [-7.8, -4.1, -1.5], "range": [4.2, 3.5, 2.9], "range_without_RPBE": [4.2, 3.5, 2.9]}}, "from_the_gas": {"about": "Of an ideal gas that is trapped at every collision, and then either leaves or takes this step, on 15 sites a nm².", "collisions_per_site_and_s_at_10_Pa": [4500.0, 4100.0, 3800.0], "log10_chance_per_collision": {"rev-vdW-DF2": [0.0, 0.0, 0.0], "r²SCAN+rVV10": [0.0, -0.1, -0.3], "optB88-vdW": [0.0, 0.0, 0.0], "RPBE": [-9.9, -8.7, -7.8], "range": [9.9, 8.7, 7.8], "range_without_RPBE": [0.0, 0.1, 0.3]}}}, "in_rev-vdW-DF2": {"apart": {"SiF2I2*": "I to 1 Ru (×2)", "SiF2I*": "Si to 1 Ru; I to 1 Ru", "I*": "I to 2 Ru"}, "along_the_path": {"before": {"eV_against_the_top_on_the_structures_mesh": -0.23, "parting_Si2–I5_Å": 2.48, "bonded": "I to 1 Ru (×2)"}, "top": {"eV_against_the_top_on_the_structures_mesh": 0.0, "parting_Si2–I5_Å": 2.98, "bonded": "I to 1 Ru; I to 2 Ru"}, "after": {"eV_against_the_top_on_the_structures_mesh": -0.2, "parting_Si2–I5_Å": 4.45, "bonded": "I to 2 Ru (×2)"}}, "at_the_top": {"bonds_to_the_slab_Å": {"I4–Ru(s)": [2.77], "I5–Ru(s)": [2.8, 2.98]}, "own_bonds_Å": {"F1–Si2": 1.62, "Si2–F3": 1.61, "Si2–I4": 2.75, "Si2–I5": 2.98}, "bader_charge_e": -0.31, "bader_charges_e": {"F1": -0.87, "Si2": 1.81, "F3": -0.85, "I4": -0.24, "I5": -0.17}, "work_function_eV": {"clean": 5.14, "with_it": 5.39}, "d_band_centre_of_the_bonded_atoms_when_clean_eV": -1.33, "largest_move_of_a_slab_atom_Å": 0.1, "wavenumbers_cm-1": "51i 24 29 30 38 49 80 88 104 108 128 267 313 768 828", "structure_Å": "F1 0.00 0.00 3.30; Si2 -1.28 0.85 3.80; F3 -0.97 1.09 5.37; I4 -0.72 3.29 2.65; I5 -3.43 -0.68 2.42; Ru(s) -0.92 2.77 -0.06; Ru(s) -4.32 -2.02 -0.10; Ru(s) -2.66 0.31 -0.09"}}, "notes": ["SiF2I2* is taken as it lands from the gas, with no full bond from its Si to the slab. A form with one may be much lower, and may be the one in which it lands on another face.", "In RPBE the reactant lies above the free molecule at this structure, so that method's rates here mean little."], "doubts": ["Some of these results are doubtful; see the notes after them."], "notes_on_the_results": {"doubts": ["On PET-MAD the molecule broke as it landed in 12 of 64 tries, so it probably also has a faster way to split than this one."]}, "run_times": ["a search for a fragment's poses with the learned potential PET-MAD (69 atoms): 255 s on 16 vCPUs (AMD EPYC).", "a search for a step's saddles with the learned potential PET-MAD (69 atoms): 674 s on 16 vCPUs (AMD EPYC).", "rev-vdW-DF2 search for a saddle and its ends in our DFT code, with the learned potential PET-MAD choosing the steps, 2 runs (69 atoms): 358 to 471 s each on 16 vCPUs (AMD EPYC).", "rev-vdW-DF2 relaxation of a slab in our DFT code (64 atoms): 22 s on 16 vCPUs (AMD EPYC).", "rev-vdW-DF2 single point on a slab in our DFT code, with a search for lower electronic states, 3 runs (64 to 69 atoms): 13 to 199 s each on 16 vCPUs (AMD EPYC).", "r²SCAN+rVV10 single point on a slab in our DFT code, with a search for lower electronic states, 2 runs (64 to 69 atoms): 79 to 107 s each on 16 vCPUs (AMD EPYC).", "optB88-vdW single point on a slab in our DFT code, with a search for lower electronic states, 2 runs (64 to 69 atoms): 22 to 33 s each on 16 vCPUs (AMD EPYC).", "RPBE single point on a slab in our DFT code, with a search for lower electronic states, 2 runs (64 to 69 atoms): 19 to 37 s each on 16 vCPUs (AMD EPYC).", "searches for saddles and their ends with a learned potential, and not DFT (69 atoms): 7 s on one shared H100.", "rev-vdW-DF2 force constants of an adsorbate by finite differences in our DFT code (69 atoms): 312 s on 16 vCPUs (AMD EPYC)."]}